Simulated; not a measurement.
{"formula": "TlAlF4", "space_group": "P4/mmm", "property": "effective masses", "method": {"name": "r²SCAN without spin–orbit coupling or phonons, as the bare bands' conductivity masses, averaged over each edge's carriers at 300 K", "program": "The DFT code and BoltzTraP2 26.3.1", "known_error": "Without spin–orbit coupling, masses in compounds of Tl, Pb, Bi, Po or At can be far off, and in our tests on two lead chalcogenides were about four times the measured ones or more."}, "notes": ["A carrier's mass is the harmonic mean over directions.", "The distance to the next band is the least at one k-point, among the states within 0.1 eV of the edge.", "Spin–orbit coupling on its heavy atoms can change the masses markedly.", "The remaining notes are on the crystal's structure and ground state.", "A real form can lie above another if it is made at high pressure or temperature. DFT can also misrank two forms, as r²SCAN puts rutile above anatase, and hcp Co above bcc.", "Without spin–orbit coupling, the gap in r²SCAN of a halide of Tl or Pb is typically about 10% too narrow.", "With spin–orbit coupling a gap in r²SCAN is usually too narrow, so it needn't be nearer the real one than the gap without."], "values": {"electron_mass_mₑ": 0.56, "electron_masses_by_direction_mₑ": {"in the ab plane": 0.41, "along c": 2.2}, "electron_density_of_states_mass_mₑ": 1.3, "effective_density_of_conduction_states_at_300_K_per_cm3": 3.5e+19, "conduction_bottom_at": "X", "distance_to_the_next_conduction_band_eV": 2.34, "hole_mass_mₑ": 1.4, "hole_masses_by_direction_mₑ": {"in the ab plane": 1.0, "along c": 6.6}, "hole_density_of_states_mass_mₑ": 3.3, "effective_density_of_valence_states_at_300_K_per_cm3": 1.5e+20, "valence_top_at": "R", "distance_to_the_next_valence_band_eV": 1.45}, "structure": {"cell": {"a": 3.645, "c": 6.317}, "sites": [["Tl", "1a", 0, 0, 0], ["Al", "1d", 0.5, 0.5, 0.5], ["F", "2e", 0, 0.5, 0.5], ["F", "2h", 0.5, 0.5, 0.2195]], "relaxed_in": "r²SCAN", "starting_structure": "a calculated one from the Materials Project"}, "ground_state": {"method": "r²SCAN", "program": "dft", "energy_above_hull_meV_per_atom": 7, "magnetic_order": "none"}, "notes_on_the_results": {"notes": ["The remaining notes are on the crystal's structure and ground state.", "The crystal lies 7 meV per atom above another structure of this formula, one from the Materials Project in space group C2/c."]}, "run_times": {"this_property": ["r²SCAN single point with band energies, 6 runs (6 atoms, 100 k-points): from 7 s (bands at 75 k-points) to 10 s (bands at 320 k-points) on 4 vCPUs (AMD EPYC), summing to 50 s.", "BoltzTraP2, band interpolation and Boltzmann transport (6 atoms, 2 bands, 756 irreducible k-points): 43 s on 4 vCPUs (AMD EPYC).", "Together these used 6.2 vCPU-minutes."]}}